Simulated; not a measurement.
{"formula": "La3Pt2AuIn3", "space_group": "P-62m", "property": "relaxed structure and formation energy", "method": {"name": "r²SCAN", "program": "dft", "known_error": "On alloys and other crystals with few anions or none in our tests, it missed measured formation enthalpies by 0.05 eV per atom and volumes by 1.5% on average. Its competing phases and elements may have used any of our builds. Put on one zero, their energies agreed within 0.13 meV per atom in nine of ten, but about one magnetic run in fifty ended in another state."}, "notes": ["A learned potential took the relaxation's first steps, and DFT finished it. No distortion of lower symmetry was looked for, except any that an order of spins or orbitals brings, so the crystal may be unstable against one.", "The values with spin–orbit coupling rest on a further run, with no atom moved. All the others leave it out.", "The hull is built from a list of measured and predicted phases of these elements, in the same method. Most of those were relaxed by a learned potential and then loosely by DFT, which in a few left the potential's cell as it was.", "In our tests the cohesive energies of 22 transition metals missed by 0.4 eV per atom on average, and a compound carries its elements' errors in proportion.", "The states at the Fermi level are averaged over about 0.1 eV.", "The formation energy is relative to double hcp La, fcc Pt, fcc Au and tetragonal In.", "Our list of phases has no other structure of this formula, so none was compared."], "values": {"formation_energy_eV_per_atom": -1.027, "energy_above_hull_meV_per_atom": 0, "cohesive_energy_eV_per_atom": 4.78, "band_gap_eV": 0.0, "states_at_fermi_level_per_eV_per_atom": 0.52, "unenhanced_sommerfeld_coefficient_mJ_per_K2_per_mol_of_atoms": 1.21, "density_g_per_cm3": 10.17, "volume_Å3_per_atom": 24.46, "magnetic_order": "none", "formation_energy_with_spin_orbit_eV_per_atom": -1.022, "band_gap_with_spin_orbit_eV": 0.0, "states_at_fermi_level_with_spin_orbit_per_eV_per_atom": 0.53, "dimensions_of_bonding": 3, "is_polar": false, "nearest_neighbours_Å": {"Au–In": 2.87, "Pt–In": 2.97, "La–Pt": 3.13}, "neighbours": {"La": "4 Pt at 3.13 Å, 1 Au at 3.27 Å and 6 In (2 at 3.30 and 4 at 3.52 Å)", "Pt": "3 In at 2.97 Å and 6 La at 3.13 Å", "Au": "6 In at 2.87 Å and 3 La at 3.27 Å", "In": "2 Au at 2.87 Å, 2 Pt at 2.97 Å, 6 La (2 at 3.30 and 4 at 3.52 Å) and 2 In at 3.45 Å"}, "lowest_mixture_of_other_formulas": [{"formula": "LaPtIn", "space_group": "P-62m", "share_of_atoms": 0.667, "formation_energy_eV_per_atom": -1.104, "structure_is_from": "the Materials Project"}, {"formula": "LaAuIn", "space_group": "P-62m", "share_of_atoms": 0.333, "formation_energy_eV_per_atom": -0.866, "structure_is_from": "the Materials Project"}], "energy_above_that_mixture_meV_per_atom": -2}, "structure": {"cell": {"a": 7.845, "c": 4.129}, "sites": [["La", "3f", 0.4169, 0, 0], ["Pt", "2d", "1/3", "2/3", 0.5], ["Au", "1a", 0, 0, 0], ["In", "3g", 0.7458, 0, 0.5]], "relaxed_in": "r²SCAN", "before_relaxation": {"source": "a guess, made by putting other elements into another crystal's structure, and relaxing or resizing it with learned potentials", "space_group": "P-62m", "cell": {"a": 7.764, "c": 4.189}, "sites": [["La", "3f", 0.418, 0, 0], ["Pt", "2d", "1/3", "2/3", 0.5], ["Au", "1a", 0, 0, 0], ["In", "3g", 0.7502, 0, 0.5]]}}, "notes_on_the_results": {"notes": ["The relaxed crystal is itself among the listed phases, one built by analogy with a form of La₃Pt₂CuIn₃.", "No lower state came from starting with parallel or opposed spins."]}, "run_times": {"relaxation_and_ground_state": ["The learned potential PET-MAD, first guess at the structure, which DFT may not use (9 atoms): 17 s on 4 vCPUs (AMD EPYC).", "r²SCAN single point, 10 runs (9 atoms): from 13 s (250 k-points, light settings) to 36 s (225 k-points, spin-polarised, light settings) on 4 vCPUs (AMD EPYC), summing to 3.6 min.", "r²SCAN single point, 4 runs (18 atoms, spin-polarised, light settings): from 15 s (5×5×5 k-mesh) to 37 s (162 k-points) on 16 vCPUs (AMD EPYC), summing to 1.8 min.", "r²SCAN relaxation (9 atoms, 225 k-points, 5 steps): 27 s on 4 vCPUs (AMD EPYC).", "r²SCAN relaxation (9 atoms, 588 k-points, 6 steps): 22 s on 16 vCPUs (AMD EPYC).", "r²SCAN single point with band energies (9 atoms, 250 k-points, bands at 120 k-points): 18 s on 16 vCPUs (AMD EPYC).", "r²SCAN single point with density of states (9 atoms, 112 k-points, 896-point k-mesh for the density of states): 23 s on 4 vCPUs (AMD EPYC).", "r²SCAN+SOC single point with density of states (9 atoms, 112 k-points, 896-point k-mesh for the density of states): 26 s on 16 vCPUs (AMD EPYC).", "Together these used 66 vCPU-minutes."]}}